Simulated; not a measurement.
{"formula": "CaMg2Bi2", "space_group": "P-3m1", "property": "point defect", "of": {"defect": "Mg on Ca's site"}, "method": {"name": "r²SCAN+rVV10 supercell at one k-point, searched from several starting structures in PBEsol, corrected for its size, and set against HSE06's band edges", "program": "VASP 6.6.1, with our DFT code for the band edges and the permittivity, and pydefect 0.10.1 for the correction", "known_error": "This sort of defect wasn't checked systematically, but donors' levels deeper than 0.1 eV were 0.4 eV from measured ones on average, and anion vacancies' 0.6 eV; formation energies were 0.5 eV off for Schottky and Frenkel pairs, nearly all in halides, and a like calculation of neutral oxygen vacancies was 0.8 eV off."}, "notes": ["Charges from +2 to −2 were calculated, in a supercell of 50 atoms whose images lie 11.2 Å apart. There, at one mean-value k-point, away from Γ, VASP relaxed 13 defect structures with PBEsol, and then, with r²SCAN+rVV10, the best at each charge that the defect held. A relaxation stops, often at its first step in the second functional, once it is predicted to gain under 4 meV more in the first or 8 meV in the second, and that gain is counted. One that runs out of steps may have up to 50 meV left. The size correction (after Kumagai and Oba) uses a static permittivity of 16.1 to 18.0 by axis.", "An electron that might trap itself beside it wasn't sought. Places off the site weren't searched at a charge of 0, and so small an ion may lie lower at one. Only the nearest neighbours are listed, so longer bonds may be left out.", "The remaining notes are on the crystal's structure and ground state.", "The ground state's two gaps alone don't show whether spin–orbit coupling has inverted the bands.", "Without spin–orbit coupling, the gap in r²SCAN+rVV10 of a compound of Pb, Bi or Po can be far wider than the real one, as it is in PbTe and Bi₂Te₃.", "With spin–orbit coupling a gap in r²SCAN+rVV10 is usually too narrow, unless the bands are inverted, so it needn't be nearer the real one than the gap without."], "structure": {"cell": {"a": 4.735, "c": 7.652}, "sites": [["Ca", "1a", 0, 0, 0], ["Mg", "2d", "1/3", "2/3", 0.3715], ["Bi", "2d", "1/3", "2/3", 0.7591]], "relaxed_in": "r²SCAN+rVV10", "starting_structure": "a measured one from the Crystallography Open Database"}, "values": {"host_band_gap_eV": 1.12, "stable_charges": [0], "transition_levels": [], "formation_energy_with_fermi_level_at_valence_band_top_eV": {"0": 0.1}, "formation_energy_with_fermi_level_in_mid_gap_eV": 0.1, "growth_for_these_energies": {"favours_the_defect": "most", "chemical_potentials_from_elements_at_0_K_eV": {"Mg": 0.0, "Ca": -1.94}, "in_equilibrium_with": ["solid Mg₃Bi₂ from the Materials Project"]}, "opposite_growth": {"chemical_potentials_from_elements_at_0_K_eV": {"Mg": 0.0, "Ca": -1.0}, "in_equilibrium_with": ["solid Ca₂MgBi₂ from OQMD"], "adds_to_formation_energy_eV": 0.93}}, "ground_state": {"method": "r²SCAN+rVV10", "program": "our DFT code", "energy_above_hull_meV_per_atom": 0, "magnetic_order": "none"}, "notes_on_the_results": {"notes": ["Aligned by the mean electrostatic potential, HSE06's valence-band top lies 0.13 eV below r²SCAN+rVV10's, and its conduction-band bottom 0.01 eV below r²SCAN+rVV10's, whose gap is 1.00 eV with the supercell's settings. These values leave out spin–orbit coupling, which narrows the ground state's gap by 0.58 eV. Unless it is said below, a deep level stays put while those edges move, so its depth changes by that edge's shift.", "The defect is neutral at every Fermi level, with no level in the gap.", "At a charge of 0, it has 6 Bi at 3.19 to 3.23 Å and 6 Mg at 3.95 Å, where Ca had 6 Bi at 3.30 Å and 6 Mg at 3.94 Å."]}, "run_times": {"this_property": ["Our DFT code, r²SCAN single point, 2 runs (5 atoms): 6 s (75 k-points) and 9 s (288 k-points) on 4 vCPUs (Intel Xeon).", "Our DFT code, r²SCAN single point with band energies, 3 runs (5 atoms): from 6 s (75 k-points, bands at 25 k-points) to 10 s (75 k-points, bands at 68 k-points) on 4 vCPUs, summing to 22 s.", "Our DFT code, HSE06 single point (5 atoms, 144 k-points): 21 s on 16 vCPUs (AMD EPYC).", "Our DFT code, r²SCAN DFPT Γ-point phonons, permittivity and Born charges with their ground state (5 atoms, 196 k-points, further k-points of its own for the field's response): 39 s on 16 vCPUs (AMD EPYC).", "pydefect, finite-size charge corrections, 12 runs: 3 to 4 s each on 4 vCPUs (Intel Xeon), summing to 42 s.", "Its runs, timed or not, include those on the perfect crystal, and any on an element, but not those behind its hull of competing phases."]}}